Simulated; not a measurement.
{"formula": "BaCa2Ag2Sn2", "space_group": "R-3m", "property": "relaxed structure and formation energy", "method": {"name": "r²SCAN", "program": "dft", "known_error": "On alloys and other crystals with few anions or none in our tests, it missed measured formation enthalpies by 0.05 eV per atom and volumes by 1.5% on average. Its competing phases and elements may have used any of our builds. Put on one zero, their energies agreed within 0.13 meV per atom in nine of ten, but about one magnetic run in fifty ended in another state."}, "notes": ["A learned potential took the relaxation's first steps, and DFT finished it. No distortion of lower symmetry was looked for, except any that an order of spins or orbitals brings, so the crystal may be unstable against one.", "The values with spin–orbit coupling rest on a further run, with no atom moved. All the others leave it out.", "The hull is built from a list of measured and predicted phases of these elements, in the same method. Most of those were relaxed by a learned potential and then loosely by DFT, which in a few left the potential's cell as it was.", "In our tests the cohesive energies of 22 transition metals missed by 0.4 eV per atom on average, and a compound carries its elements' errors in proportion.", "The formation energy is relative to bcc Ba, fcc Ca, fcc Ag and grey Sn.", "Our list of phases has no other structure of this formula, so none was compared.", "r²SCAN puts grey tin, the reference for Sn, about 0.1 eV per atom too far below white tin, the metal (against the real difference in Mehl et al., arXiv:2010.07168). So a metal's formation energy can be about 0.1 eV too high for each Sn atom, as our fit to measured intermetallics also finds, with a wide scatter. That changes its energy above the hull only where elemental Sn is a competing phase."], "caution": "Some of these results are doubtful; see the notes after them.", "structure": {"cell": {"a": 4.972, "c": 29.442}, "sites": [["Ba", "3a", 0, 0, 0], ["Ca", "6c", 0, 0, 0.1299], ["Ag", "6c", 0, 0, 0.4156], ["Sn", "6c", 0, 0, 0.2486]], "relaxed_in": "r²SCAN", "before_relaxation": {"source": "a calculated one from the Alexandria database", "space_group": "R-3m", "cell": {"a": 5, "c": 29.47}, "sites": [["Ba", "3a", 0, 0, 0], ["Ca", "6c", 0, 0, 0.1303], ["Ag", "6c", 0, 0, 0.4156], ["Sn", "6c", 0, 0, 0.2492]]}}, "values": {"formation_energy_eV_per_atom": -0.596, "energy_above_hull_meV_per_atom": 8, "cohesive_energy_eV_per_atom": 3.23, "band_gap_eV": 0.0, "states_at_fermi_level_per_eV_per_atom": 0.11, "unenhanced_sommerfeld_coefficient_mJ_per_K2_per_mol_of_atoms": 0.25, "density_g_per_cm3": 5.3, "volume_Å3_per_atom": 30.02, "magnetic_order": "none", "formation_energy_with_spin_orbit_eV_per_atom": -0.597, "band_gap_with_spin_orbit_eV": 0.0, "states_at_fermi_level_with_spin_orbit_per_eV_per_atom": 0.12, "dimensions_of_bonding": 3, "is_polar": false, "nearest_neighbours_Å": {"Ag–Sn": 2.87, "Ca–Sn": 3.16, "Ba–Ag": 3.76}, "neighbours": {"Ba": "6 Ag at 3.76 Å, 6 Sn at 3.80 Å and 2 Ca at 3.82 Å", "Ca": "4 Sn (3 at 3.16 and 1 at 3.50 Å), 3 Ag at 3.19 Å, 3 Ca at 3.60 Å and 1 Ba at 3.82 Å", "Ag": "3 Sn at 2.87 Å, 3 Ca at 3.19 Å and 3 Ba at 3.76 Å", "Sn": "3 Ag at 2.87 Å, 4 Ca (3 at 3.16 and 1 at 3.50 Å) and 3 Ba at 3.80 Å"}, "lowest_mixture_of_other_formulas": [{"formula": "CaAgSn", "space_group": "P-6m2", "share_of_atoms": 0.429, "formation_energy_eV_per_atom": -0.564, "structure_is_by_analogy": true}, {"formula": "BaCaSn", "space_group": "Pnma", "share_of_atoms": 0.333, "formation_energy_eV_per_atom": -0.826, "structure_is_from": "the Materials Project"}, {"formula": "Ca2Ag7", "space_group": "Cmcm", "share_of_atoms": 0.143, "formation_energy_eV_per_atom": -0.218, "structure_is_from": "the Materials Project"}, {"formula": "BaAgSn", "space_group": "Imm2", "share_of_atoms": 0.095, "formation_energy_eV_per_atom": -0.583, "structure_is_from": "OQMD"}], "energy_above_that_mixture_meV_per_atom": 8}, "notes_on_the_results": {"notes": ["The states at the Fermi level are averaged over about 0.1 eV. Its bands overlap so little that this average may be what gives it most of them, so they and the Sommerfeld coefficient are only rough.", "No moments survive from a start with parallel spins.", "It has no gap, as the valence and conduction bands overlap, by at least 0.19 eV.", "With spin–orbit coupling it has no gap, as the valence and conduction bands overlap by at least 0.28 eV. Without it there is none, as they overlap by at least 0.19 eV. The two overlaps come from different k-points, so a change in them needn't all be the coupling's.", "Its bands, in r²SCAN, touch or overlap only slightly, and that functional can close a real gap."]}, "run_times": {"relaxation_and_ground_state": ["The learned potential PET-MAD, first guess at the structure, which DFT may not use (7 atoms): 10 s on 4 vCPUs (AMD EPYC).", "r²SCAN single point, 4 runs (7 atoms): from 8 s (196 k-points, light settings) to 18 s (400 k-points) on 4 vCPUs (AMD EPYC), summing to 49 s.", "r²SCAN relaxation (7 atoms, 242 k-points, 6 steps): 10 s on 16 vCPUs (AMD EPYC).", "r²SCAN single point with band energies, 2 runs (7 atoms, 256 k-points): 9 s (bands at 150 k-points) and 13 s (bands at 439 k-points) on 16 vCPUs (AMD EPYC).", "r²SCAN single point with band energies (7 atoms, 256 k-points, bands at 9 k-points): 11 s on 4 vCPUs (AMD EPYC).", "r²SCAN single point with density of states (7 atoms, 100 k-points, 800-point k-mesh for the density of states): 17 s on 4 vCPUs (AMD EPYC).", "r²SCAN+SOC single point with density of states (7 atoms, 100 k-points, 800-point k-mesh for the density of states): 17 s on 16 vCPUs (AMD EPYC).", "r²SCAN+SOC single point with band energies (7 atoms, 100 k-points, bands at 10 k-points): 7 s on 16 vCPUs (AMD EPYC).", "Together these used 21 vCPU-minutes."]}}